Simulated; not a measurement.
{"formula": "TiRuPtZn", "space_group": "F-43m", "property": "orbital make-up of the electronic states", "method": {"name": "r²SCAN, with Löwdin's projections of the states", "program": "our DFT code", "known_error": "In our tests on 61 crystals, our DFT code and VASP agreed within 0.05 eV on a centre and 1 point on a share nine times in ten, but another choice of orbitals often changes a share by 10 to 60% of itself, and typically moves a centre by 0.1 eV, or by 0.3 for an early metal's d and 0.7 for a metal's p."}, "notes": ["Our DFT code projects the states on free atoms' orbitals, made orthogonal by Löwdin's method, and our own script averages over energy, so counts and shares are approximate.", "A shell's centre is the mean energy of the middle 80% of its filled states, over all its element's atoms, and its marks are the means around their 10% and 90% points. Its count includes its share of the bonds, so a formally empty shell has one too.", "In our tests against measurement (in arXiv:1505.05245 and arXiv:2007.11150), r²SCAN put the d states of Zn and Cd 1.6 to 3.2 eV too high.", "Energies are from the Fermi level, and states are counted down to −12 eV, or −17 for Ti 3d and Zn 3d. A shell may have gaps between its marks, so its centre is a mean and needn't be a level. Weight in a distant band can pull a mark far out, and the centre too.", "Densities of states are of both spins, and are converged to about 5%, except beside narrow peaks and in dips. Those at the Fermi level are averaged over about 0.1 eV, so beside a steep edge they take in its tail.", "The rest of the states lies in shells that aren't named, such as most elements' outer s, or in no orbital, as between the atoms. Most metals' empty p shells aren't projected on, so their neighbours' counts and shares take in part of that weight.", "These states are calculated without spin–orbit coupling, which would split Pt 5d."], "values": {"filled_shells": {"Ti 3d": {"electrons_per_atom": 2.8, "centre_eV": -2.98, "lower_mark_eV": -5.9, "upper_mark_eV": -1.0}, "Ru 4d": {"electrons_per_atom": 7.6, "centre_eV": -2.55, "lower_mark_eV": -5.4, "upper_mark_eV": -1.3}, "Pt 5d": {"electrons_per_atom": 9.0, "centre_eV": -4.51, "lower_mark_eV": -6.4, "upper_mark_eV": -2.5}, "Zn 3d": {"electrons_per_atom": 10.0, "centre_eV": -7.52, "lower_mark_eV": -7.7, "upper_mark_eV": -6.4}}, "states_at_the_fermi_level_per_eV_per_atom": 0.087, "mean_states_per_eV_per_atom_in_ranges_from_the_fermi_level": {"−1.5 to 0 eV": 0.45, "−0.3 to 0 eV": 0.053, "0 to 0.3 eV": 0.21, "0 to 1.5 eV": 0.84}, "shares_at_the_fermi_level_percent": {"Ru 4d": 43, "Ti 3d": 28, "Pt 5d": 20, "Zn 3d": 1, "the rest": 9}, "states_at_the_fermi_level_per_eV_per_atom_of_its_element": {"Ti 3d": 0.098, "Ru 4d": 0.15, "Pt 5d": 0.07, "Zn 3d": 0.002}}, "structure": {"cell": {"a": 6.096}, "sites": [["Ti", "4a", 0, 0, 0], ["Ru", "4c", 0.25, 0.25, 0.25], ["Pt", "4d", 0.75, 0.75, 0.75], ["Zn", "4b", 0.5, 0.5, 0.5]], "relaxed_in": "r²SCAN", "starting_structure": "a calculated one from the Alexandria database"}, "ground_state": {"method": "r²SCAN", "program": "our DFT code", "energy_above_hull_meV_per_atom": 0, "magnetic_order": "none"}, "notes_on_the_results": {"notes": ["Within 1.5 eV of the Fermi level the density of states, per eV and atom and averaged over about 0.1 eV, is highest (1.36) at +1.10 eV. Within 1.5 eV of the Fermi level it is lowest (0.047) at −0.15 eV."]}, "run_times": {"this_property": ["Our DFT code, r²SCAN single point with density of states (4 atoms, 10×10×10 k-mesh, 19×19×19 k-mesh for the density of states): 16 s on 4 vCPUs (AMD EPYC)."]}}